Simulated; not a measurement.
{"formula": "Y3Zn2Al", "space_group": "P4/mmm", "property": "magnetic ground state among collinear orders", "method": {"name": "r²SCAN", "program": "dft", "known_error": "On metals with no moment on V to Ni or in an f shell in our tests, it told rightly whether a magnet has a net moment or is an antiferromagnet in 4 of 7, gave moments to 7 of 18 that have no magnetic order, and made weak magnets' moments several times too large. Its competing phases and elements may have used any of our builds. Put on one zero, their energies agreed within 0.13 meV per atom in nine of ten, but about one magnetic run in fifty ended in another state."}, "values": {"magnetic_order": "none", "kind_of_order_is_decided_in_this_method": true, "net_moment_μB_per_formula_unit": 0.0}, "structure": {"cell": {"a": 3.559, "c": 10.846}, "sites": [["Y", "1a", 0, 0, 0], ["Y", "2g", 0, 0, 0.328], ["Zn", "2h", 0.5, 0.5, 0.163], ["Al", "1d", 0.5, 0.5, 0.5]], "relaxed_in": "r²SCAN", "starting_structure": "a calculated one from the Alexandria database"}, "ground_state": {"method": "r²SCAN", "program": "dft", "energy_above_hull_meV_per_atom": 6}, "notes_on_the_results": {"notes": ["No lower state came from starting with parallel or opposed spins."]}}